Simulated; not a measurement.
{"conductor": "RuAl (CsCl type)", "boundary": "Σ3 (112)[1-10] symmetric tilt boundary", "disorientation_deg": 60.0, "guest": "F as an interstitial", "series": ["The resistance that guests add to the Σ3 (112)[1-10] symmetric tilt boundary of RuAl (CsCl type)", "The resistance that F adds to conductors' grain boundaries"], "method": "Landauer transmission at zero bias between two semi-infinite perfect crystals, from plane-wave PAW DFT in our DFT code, in r²SCAN, PBEsol and LAK (the meta-GGA of Lebeda, Aschebrock and Kümmel), all on one structure. The junction's potential comes from a slab of 79 atoms, with about 15 Å or more of each crystal, k-points that span 38 Å or more, a Gaussian smearing of 0.1 eV and no search for lower electronic states. Each crystal's potential comes from a bulk run of its own. The plane waves fade out smoothly around 570 eV in r²SCAN, 510 eV in PBEsol and 570 eV in LAK. The conductance per area, G, is averaged over the electrons' energies at 300 K, with the atoms at rest, and is summed over 818 inequivalent k-points in r²SCAN, which the program refined. With G₁ and G₂ the perfect crystals' ballistic conductances, the specific resistance is 1/G − (1/G₁ + 1/G₂)/2, a formula that takes the arriving electrons' directions to be randomised. 1 fΩ m² is 10⁻¹⁵ Ω m². Those sizes and methods are of the cell with 4.59 guests per nm². The clean boundary has the same cutoffs, in its own repeat.", "structure_found_by": "The clean boundary is flat, ordered and at 0 K. 1,492 trials on interatomic potentials, ranked by the learned potential PET-MAD, proposed its forms, at the crystal's own composition. r²SCAN relaxed the best in a periodic bicrystal, whose boundaries are about 14 Å apart, and this is the lowest that ended soundly, or the simplest that ties with it. It was then set between two perfect crystals at r²SCAN's lattice, which were held at the offset of that bicrystal's grains, and r²SCAN relaxed the 18 Å between them again, in a slab with about 7 Å or more of each. At 1.15 guests per nm², a learned potential proposed the guest's sites, r²SCAN relaxed 6 of them, and the lowest sound one was taken. Each denser cell starts from that site in a smaller repeat, with no new search, so it needn't be the lowest form at its coverage, and whether it would form wasn't calculated. Every cell was relaxed as a bicrystal with guests at one of its two boundaries, whose grains could part and slide, and then between perfect crystals as the clean one was. The guests are an ordered array, and not a random one. The dilute guest had no moment over 0.1 μB, so no cell has spin.", "tests": "On 15 ordered grain boundaries in 11 conductors, 25 Å of each crystal in the slab changed the resistance by at most 0.5%. Relaxing a region about 10 Å thicker around each of those boundaries changed its resistance by at most 2%. As a second code, SIESTA with TBtrans repeated 200 of our smaller ordered boundaries in PBEsol, on the same structures and by the same formula. Of those, 95 had a guest, and 183 were drawn at random. It gave no result on 2 more. Our DFT code's whole resistance differed from SIESTA's by a median 1.3%, and by at most 20%. In seven null tests, in which the guest was the host's own atom in a shaken supercell, the resistance came within 1.5% of the clean boundary's, and our margin for a real change is twice that. Without the refined run, what the guests add in the main method moved by a median 0.2% of the clean boundary's resistance, and by at most 3%, in 51 cells of 19 cases. A null test at copper's coherent twin was then 3.6% off, so without that run the margin is 7% at a boundary that reflects under a tenth.", "lab_check": "We found no usable measurement of what a known amount of an impurity adds to a boundary's resistance. On elemental metals' clean boundaries this method missed its lab check, as in earlier studies, since real polycrystals resisted up to several times as much.", "the_dilute_site": {"about": "In r²SCAN, PBEsol and RPBE, on r²SCAN's structures, scaled to each method's lattice, at a fixed length and at 0 K. A negative energy favours the boundary over the guest's lowest such site in the bulk. In 20 tests, twice the area moved such an energy by about 0.04 eV on average (3 to 6% of the mean size), and by 0.2 eV at most. The lab check above isn't of these energies.", "sort": "an added atom", "distance_from_the_boundary's_plane_A": 0.0, "segregation_energy_eV": {"r²SCAN": -1.4, "PBEsol": -1.31, "RPBE": -1.28}}, "by_coverage": [{"guests_per_nm2": 1.15, "guests'_spacing_along_their_rows_and_between_those_A": [9.9, 8.8], "doubts": ["Some of these results are doubtful; see the notes after them."], "results": {"r²SCAN": {"specific_resistance_fOhm_m2": 0.783, "conductance_per_fOhm_m2": 0.6587, "perfect_crystal's_ballistic_conductance_per_fOhm_m2": 1.36, "percent_of_channels_reflected": 51.6, "program's_estimate_of_the_k_sum's_error_in_the_conductance_percent": 0.9}, "PBEsol": {"specific_resistance_fOhm_m2": 0.74, "conductance_per_fOhm_m2": 0.6792, "perfect_crystal's_ballistic_conductance_per_fOhm_m2": 1.37, "percent_of_channels_reflected": 50.3, "program's_estimate_of_the_k_sum's_error_in_the_conductance_percent": 0.8}, "LAK": {"specific_resistance_fOhm_m2": 0.836, "conductance_per_fOhm_m2": 0.6373, "perfect_crystal's_ballistic_conductance_per_fOhm_m2": 1.36, "percent_of_channels_reflected": 53.3, "program's_estimate_of_the_k_sum's_error_in_the_conductance_percent": 0.6}}, "clean_boundary's_specific_resistance_fOhm_m2": {"r²SCAN": 0.655, "PBEsol": 0.622, "LAK": 0.697}, "added_resistance_fOhm_m2": {"r²SCAN": 0.128, "PBEsol": 0.118, "LAK": 0.139}, "added_as_percent_of_the_clean": {"r²SCAN": 20, "PBEsol": 19, "LAK": 20}, "agreement": "All 3 methods with a value have it raise the resistance, by 19% to 20%.", "in_r²SCAN": {"guest's_neighbours_within_1.25_times_its_shortest_bonds_A": {"Al": [1.77, 1.77]}, "widening_over_the_clean_boundary_A": 0.07, "grains'_slide_from_the_start_A": 0.0, "largest_change_in_a_distance_under_3.5_A_from_the_start_A": 0.02, "guest's_Bader_charge_e": -0.99}, "notes_on_the_results": {"doubts": ["In r²SCAN and PBEsol and LAK this cell or the clean one lacks the second, refined self-consistent run, so their difference is less sure."]}}, {"guests_per_nm2": 2.29, "guests'_spacing_along_their_rows_and_between_those_A": [6.7, 6.5], "doubts": ["Some of these results are doubtful; see the notes after them."], "results": {"r²SCAN": {"specific_resistance_fOhm_m2": 0.959, "conductance_per_fOhm_m2": 0.5916, "perfect_crystal's_ballistic_conductance_per_fOhm_m2": 1.37, "percent_of_channels_reflected": 56.7, "program's_estimate_of_the_k_sum's_error_in_the_conductance_percent": 0.8}, "PBEsol": {"specific_resistance_fOhm_m2": 0.898, "conductance_per_fOhm_m2": 0.614, "perfect_crystal's_ballistic_conductance_per_fOhm_m2": 1.37, "percent_of_channels_reflected": 55.1, "program's_estimate_of_the_k_sum's_error_in_the_conductance_percent": 0.8}, "LAK": {"specific_resistance_fOhm_m2": 1.03, "conductance_per_fOhm_m2": 0.5678, "perfect_crystal's_ballistic_conductance_per_fOhm_m2": 1.36, "percent_of_channels_reflected": 58.4, "program's_estimate_of_the_k_sum's_error_in_the_conductance_percent": 0.7}}, "clean_boundary's_specific_resistance_fOhm_m2": {"r²SCAN": 0.655, "PBEsol": 0.622, "LAK": 0.697}, "added_resistance_fOhm_m2": {"r²SCAN": 0.304, "PBEsol": 0.275, "LAK": 0.332}, "added_as_percent_of_the_clean": {"r²SCAN": 46, "PBEsol": 44, "LAK": 48}, "agreement": "All 3 methods with a value have it raise the resistance, by 44% to 48%.", "in_r²SCAN": {"guest's_neighbours_within_1.25_times_its_shortest_bonds_A": {"Al": [1.77, 1.77]}, "widening_over_the_clean_boundary_A": 0.15, "grains'_slide_from_the_start_A": 0.0, "largest_change_in_a_distance_under_3.5_A_from_the_start_A": 0.13, "guest's_Bader_charge_e": -0.99}, "notes_on_the_results": {"doubts": ["In r²SCAN and PBEsol and LAK this cell or the clean one lacks the second, refined self-consistent run, so their difference is less sure."]}}, {"guests_per_nm2": 4.59, "guests'_spacing_along_their_rows_and_between_those_A": [4.2, 5.2], "doubts": ["Some of these results are doubtful; see the notes after them."], "results": {"r²SCAN": {"specific_resistance_fOhm_m2": 1.56, "conductance_per_fOhm_m2": 0.4361, "perfect_crystal's_ballistic_conductance_per_fOhm_m2": 1.37, "percent_of_channels_reflected": 68.1, "program's_estimate_of_the_k_sum's_error_in_the_conductance_percent": 0.7}, "PBEsol": {"specific_resistance_fOhm_m2": 1.45, "conductance_per_fOhm_m2": 0.4595, "perfect_crystal's_ballistic_conductance_per_fOhm_m2": 1.37, "percent_of_channels_reflected": 66.4, "program's_estimate_of_the_k_sum's_error_in_the_conductance_percent": 0.8}, "LAK": {"specific_resistance_fOhm_m2": 1.7, "conductance_per_fOhm_m2": 0.4109, "perfect_crystal's_ballistic_conductance_per_fOhm_m2": 1.36, "percent_of_channels_reflected": 69.9, "program's_estimate_of_the_k_sum's_error_in_the_conductance_percent": 0.8}}, "clean_boundary's_specific_resistance_fOhm_m2": {"r²SCAN": 0.655, "PBEsol": 0.622, "LAK": 0.697}, "added_resistance_fOhm_m2": {"r²SCAN": 0.906, "PBEsol": 0.823, "LAK": 1.0}, "added_as_percent_of_the_clean": {"r²SCAN": 138, "PBEsol": 132, "LAK": 144}, "agreement": "All 3 methods with a value have it raise the resistance, by 132% to 144%.", "in_r²SCAN": {"guest's_neighbours_within_1.25_times_its_shortest_bonds_A": {"Al": [1.78, 1.78], "Ru": [2.22]}, "widening_over_the_clean_boundary_A": 0.34, "grains'_slide_from_the_start_A": 0.01, "largest_change_in_a_distance_under_3.5_A_from_the_start_A": 0.58, "guest's_Bader_charge_e": -1.01}, "notes_on_the_results": {"doubts": ["In r²SCAN and PBEsol and LAK this cell or the clean one lacks the second, refined self-consistent run, so their difference is less sure."]}}], "the_boundary": {"about": "In r²SCAN, for the clean boundary in the periodic bicrystal. A bond joins unlike atoms within 3.23 Å. An atom is disturbed if its neighbours lie, as a root mean square, over a tenth of the shortest bond from their places in either grain.", "lattice_constants_A": [2.983, 2.983, 2.983], "energy_J_m2": 0.633, "excess_volume_A3_per_A2": 0.14, "repeat's_area_A2": 21.8, "the_boundary's_plane_is": "a mirror", "disturbed_atoms_per_nm2": 27.5, "net_bonds_missing_per_nm2": 9.2, "shortest_distances_A": {"bicrystal": {"Al–Al": 2.72, "Al–Ru": 2.53, "Ru–Ru": 2.51}, "bulk": {"Al–Al": 2.98, "Al–Ru": 2.58, "Ru–Ru": 2.98}}}, "structure_at_4.59_guests_per_nm2": {"guest's_place_among_the_atoms_between_counted_from_0": 16, "repeat_in_the_plane_A": [[4.2186, 0.0, 0.0], [0.0, 5.1668, 0.0]], "lower_crystal": {"fills_the_heights_below_A": 4.33, "vectors_A": [[4.2186, 0.0, 0.0], [0.0, 5.1668, 0.0], [-2.1093, 1.7223, 1.2178]], "atoms_A": [["Ru", 3.156, 3.442, 3.721], ["Al", 3.156, 4.303, 6.157]]}, "atoms_between_A": [["Al", 1.047, 2.575, 4.939], ["Ru", 1.047, -0.008, 4.933], ["Al", 3.156, 4.306, 6.17], ["Ru", 3.157, 1.72, 6.159], ["Al", 1.049, 0.831, 7.351], ["Ru", 1.046, 3.423, 7.372], ["Al", 3.154, 2.597, 8.61], ["Ru", 3.159, 0.001, 8.618], ["Ru", 1.046, 1.704, 9.752], ["Al", 1.049, 4.31, 9.81], ["Al", 3.156, 0.894, 11.062], ["Ru", 3.154, 3.497, 11.115], ["Al", 1.007, 2.575, 11.961], ["Ru", 1.06, 0.05, 12.394], ["Al", 3.209, 4.207, 13.698], ["Ru", 3.199, 1.482, 13.699], ["F", 1.357, 2.719, 13.698], ["Ru", 1.06, 0.055, 15.002], ["Al", 1.007, 2.582, 15.436], ["Ru", 3.154, 3.502, 16.283], ["Al", 3.156, 0.899, 16.336], ["Al", 1.049, 4.316, 17.587], ["Ru", 1.046, 1.71, 17.646], ["Ru", 3.159, 0.006, 18.78], ["Al", 3.154, 2.603, 18.787], ["Ru", 1.046, 3.429, 20.026], ["Al", 1.049, 0.837, 20.046], ["Al", 3.156, 4.311, 21.228], ["Ru", 3.157, 1.725, 21.238], ["Al", 1.047, 2.58, 22.459], ["Ru", 1.047, -0.003, 22.465]], "upper_crystal": {"fills_the_heights_above_A": 23.068, "vectors_A": [[-4.2186, 0.0, 0.0], [0.0, -5.1668, 0.0], [2.1093, -1.7223, 1.2178]], "atoms_A": [["Ru", 1.047, 1.725, 17.587], ["Al", 1.047, 0.864, 20.023]]}}, "run_times": ["r²SCAN relaxation between two leads, in our DFT code, 4 runs (54 to 217 atoms): 11 to 24 s each on one H200.", "r²SCAN relaxation of a bicrystal and its third vector, in our DFT code, 4 runs (88 to 177 atoms): 8 to 14 s each on one H200.", "r²SCAN transmission in our DFT code (313 atoms): 259 s on one H100.", "PBEsol transmission in our DFT code (313 atoms): 312 s on one H100.", "LAK transmission in our DFT code (313 atoms): 319 s on one H100.", "r²SCAN transmission in our DFT code, 3 runs (78 to 157 atoms): 226 to 1,206 s each on 32 vCPUs (AMD EPYC).", "PBEsol transmission in our DFT code, 3 runs (78 to 157 atoms): 247 to 1,073 s each on 32 vCPUs (AMD EPYC, Intel Xeon).", "LAK transmission in our DFT code, 3 runs (78 to 157 atoms): 343 to 1,351 s each on 32 vCPUs (AMD EPYC, Intel Xeon).", "r²SCAN relaxation of a bicrystal and its third vector, in our DFT code, 2 runs (44 to 45 atoms): 19 to 140 s each on 16 vCPUs (AMD EPYC)."]}